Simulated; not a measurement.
{"formula": "V3Mn4Ge", "space_group": "Pmmm", "property": "magnetocrystalline anisotropy and orbital moments", "method": {"name": "r²SCAN with spin–orbit coupling, in the projected form, by second variation, summed by tetrahedra", "program": "dft", "known_error": "On 20 ferromagnetic metals in our tests, given their measured structures and orders, it had the measured easy direction for 16 and the anisotropy constant within a factor of two for 10, but another order can reverse its sign. r²SCAN has no unique form for spins that can tilt. On 60 random magnets with small cells, in the DFT code but with smearing, older PAW data and coarser k-meshes, the spin–orbit part in its multicollinear form, which we trust less, differed from the projected form's by a median of 21%, and had the other sign for 6. In the projected form, second variation came within 10% of self-consistent runs for 56 of the 58 of those that had both."}, "notes": ["The anisotropy field is 2K/M, the magnetic hardness is √(K/μ₀M²), and the bound on the energy product is for a coercivity as large as that field.", "The anisotropy is for 0 K, and includes the dipolar energy. We haven't tested the orbital moments against measurements.", "The remaining notes are on the crystal's structure and ground state.", "r²SCAN can give a metal moments that are too large, or that the real one lacks, and can choose the wrong order.", "r²SCAN's large moments on V or Mn made several metals' volumes over 5% too large in our tests."], "values": {"anisotropy_constant_MJ_per_m3": 0.093, "anisotropy_energy_meV_per_magnetic_atom": 0.0091, "easy_axis": "b", "hard_axis": "a", "direction_is_clear_of_the_k_point_error": true, "anisotropy_field_T": 0.44, "magnetic_hardness_parameter": 0.64, "bound_on_the_energy_product_kJ_per_m3": 56, "spin_magnetisation_T": 0.53, "orbital_moments_μB": {"spins along b": {"V1": -0.022, "V2": -0.022, "Mn1": 0.007, "Mn2": 0.015, "Mn3": 0.011}, "spins along c": {"V1": -0.022, "V2": -0.022, "Mn1": 0.009, "Mn2": 0.013, "Mn3": 0.011}}}, "structure": {"cell": {"a": 3.114, "b": 4.195, "c": 8.416}, "sites": [["V", "1a", 0, 0, 0], ["V", "2r", 0, 0.5, 0.2568], ["Mn", "1f", 0.5, 0.5, 0], ["Mn", "1h", 0.5, 0.5, 0.5], ["Mn", "2s", 0.5, 0, 0.2464], ["Ge", "1c", 0, 0, 0.5]], "relaxed_in": "r²SCAN", "starting_structure": "a calculated one from the Alexandria database"}, "ground_state": {"method": "r²SCAN", "program": "dft", "energy_above_hull_meV_per_atom": 0, "magnetic_order": "ferrimagnetic"}, "notes_on_the_results": {"notes": ["In the calculated order, spins are opposed in all of the Mn2–V2 pairs at 2.57 Å and in all of the Mn3–V1 pairs at 2.59 Å. An element's sites are numbered as they come in the structure. The real crystal's pattern can be another.", "Spin–orbit coupling is added to the collinear state by second variation. In r²SCAN the spin moments within atomic spheres are V1 −2.05, V2 −2.09, Mn1 3.12, Mn2 3.13, Mn3 3.16, Ge −0.06 μB. The magnetic atoms are taken to be those of V1, V2, Mn1, Mn2 and Mn3.", "The easiest direction is b. Spins along c cost 0.0091 meV per magnetic atom more, and along a, the hardest, 0.0137. The barrier between the first two is K = 0.093 MJ/m³, to within about 0.006 from the k-points and how they are summed.", "In meV per magnetic atom, the energy along c less that along b is made of +0.0079 from spin–orbit coupling in second variation with smearing, −0.0004 from removing the smearing and +0.0016 from the dipolar fields between the atoms (without a sample's shape). Half the change in each element's spin–orbit energy is V +0.0016, Mn +0.0068, Ge −0.0005. That splits what two elements cause together equally between them, and would add up to the first part if second order were exact.", "Orbital moments are means over a site's atoms, projected on orthogonalised (Löwdin) atomic orbitals, in second variation, and positive where parallel to the atom's spin.", "The dipolar part is summed over the spin density of the run without spin–orbit coupling. It leaves out each atom's field on itself, taking an atom to be all the points that lie nearest to it.", "In its projected form, r²SCAN sees the spin density only along the direction that is being tested, so a tilt of the spins away from that direction has no exchange field.", "The finest k-mesh has 3,920 points. The directions' energies are summed on it by tetrahedra, which have no smearing but converge more slowly with the k-mesh. The density, the spin and orbital moments and the elements' shares have a Gaussian smearing of 0.1 eV. The PAW data and the cutoff, of 528 eV, are the defaults of the DFT code."]}, "run_times": {"this_property": ["r²SCAN single point (8 atoms, 490 k-points, spin-polarised): 66 s on 4 vCPUs (Intel Xeon).", "NumPy and SciPy, dipolar sum over the spin density: 8 s on 4 vCPUs (Intel Xeon).", "r²SCAN single point with force-theorem magnetic anisotropy, continued from the converged state (8 atoms, 490 k-points, 3,920-point k-mesh for the non-self-consistent bands, spin-polarised): 10 min on 4 vCPUs (Intel Xeon).", "Together these used 47 vCPU-minutes."]}}